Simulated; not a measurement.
{"formula": "Sr6SeS5", "space_group": "C2/m", "property": "point defect", "of": {"defect": "S vacancy", "site": ["S", "4g", 0, 0.3333, 0]}, "method": {"name": "r²SCAN+rVV10 supercell at one k-point, searched from several starting structures in PBEsol, corrected for its size, and set against HSE06's band edges", "program": "VASP 6.6.1, with our DFT code for the band edges and the permittivity, and pydefect 0.10.1 for the correction", "known_error": "Seven anion vacancies' levels were 0.6 eV from measured ones on average; formation energies were 0.5 eV off for Schottky and Frenkel pairs, nearly all in halides, and a like calculation of neutral oxygen vacancies was 0.8 eV off."}, "notes": ["The remaining notes are on the crystal's structure and ground state.", "The gap in r²SCAN+rVV10 is typically 20 to 30% too narrow, by our tests."], "caution": "Some of these results are doubtful; see the notes after them.", "structure": {"cell": {"a": 7.416, "b": 12.844, "c": 7.414, "beta": 109.48}, "sites": [["Sr", "4i", 0.2543, 0, 0.7466], ["Sr", "8j", 0.2464, 0.3306, 0.7477], ["Se", "2a", 0, 0, 0], ["S", "2d", 0, 0.5, 0.5], ["S", "4g", 0, 0.3333, 0], ["S", "4h", 0, 0.1659, 0.5]], "relaxed_in": "r²SCAN+rVV10", "starting_structure": "a calculated one from the Alexandria database"}, "values": {"host_band_gap_eV": 3.35, "stable_charges": [2, 1, 0], "further_charges_may_be_stable": true, "transition_levels": [{"charges": "+2/+1", "above_valence_band_eV": 1.57, "below_conduction_band_eV": 1.78}, {"charges": "+1/0", "above_valence_band_eV": 2.86, "below_conduction_band_eV": 0.5}], "formation_energy_with_fermi_level_at_valence_band_top_eV": {"+2": -3.95, "+1": -2.38, "0": 0.48}, "formation_energy_with_fermi_level_in_mid_gap_eV": -0.7, "growth_for_these_energies": {"favours_the_defect": "most", "chemical_potentials_from_elements_at_0_K_eV": {"S": -4.98}, "in_equilibrium_with": ["elemental Sr", "solid SrS from the Materials Project"]}, "opposite_growth": {"chemical_potentials_from_elements_at_0_K_eV": {"S": -0.2}, "in_equilibrium_with": ["elemental Se", "solid SrS from the Materials Project", "solid SrSe from the Materials Project"], "adds_to_formation_energy_eV": 4.78}, "unpaired_electrons": {"+2": 0, "+1": 1, "0": 0}, "capture_of_a_carrier": {"charge_before": 2, "captures": "electron", "zero_phonon_line_eV": 1.78, "relaxation_energy_eV": 0.52, "mean_phonon_energy_meV": 21, "huang_rhys_factor": 24.4, "classical_barrier_to_nonradiative_capture_eV": 0.78, "emission_peak_if_radiative_eV": 1.27, "emission_width_at_300_K_eV": 0.39}}, "ground_state": {"method": "r²SCAN+rVV10", "program": "our DFT code", "energy_above_hull_meV_per_atom": 4, "magnetic_order": "none"}, "notes_on_the_results": {"notes": ["Charges from +2 to 0 were calculated, in a supercell of 48 atoms whose images lie 11.3 Å apart. There, at one mean-value k-point, away from Γ, VASP relaxed eight defect structures with PBEsol, and then, with r²SCAN+rVV10, the best at each charge that the defect held. A relaxation stops, often at its first step in the second functional, once it is predicted to gain under 4 meV more in the first or 8 meV in the second, and that gain is counted. One that runs out of steps may have up to 50 meV left. The size correction (after Kumagai and Oba) uses a static permittivity of 10.3. Of three sites it is on the one that is lowest at a charge of +2, by 0.09 and 0.10 eV in PBEsol. Its other charges were started only there, and on another site its levels may differ.", "Aligned by the mean electrostatic potential, HSE06's valence-band top lies 0.38 eV below r²SCAN+rVV10's, and its conduction-band bottom 0.21 eV above r²SCAN+rVV10's, whose gap is 2.76 eV with the supercell's settings. Unless it is said below, a deep level stays put while those edges move, so its depth changes by that edge's shift.", "At a charge of +2, its 6 nearest Sr (at first 3.02 Å away) move about 0.25 Å outwards. At a charge of +1, with one unpaired electron and 62% of the atoms' spin on six Sr and one Se, its 6 nearest Sr (at first 3.02 Å away) move about 0.1 Å outwards. At a charge of 0, its 6 nearest Sr (at first 3.02 Å away) move by under 0.05 Å on average.", "These energies put the crystal 4 meV per atom above its competing phases of other formulas, which is within the functional's error, so it is taken as level with them, which narrows the chemical potentials' range or fixes them.", "At a charge of +2 the defect can capture an electron from the conduction-band bottom, which frees 1.78 eV. The atoms then move, by 3.4 amu^½ Å in mass-weighted distance, and give 0.52 eV to phonons, so the emission peaks at 1.27 eV. Of that relaxation, 0.23 eV is the correction for the cell's size, mostly for the ions' polarisation beyond it. The motion and its forces are only those within the cell. By the forces that set off that motion, the phonons' mean energy is 21 meV, and so the Huang–Rhys factor is 24. That makes the band 0.25 eV wide at half its height in the cold, and 0.39 eV at 300 K. The two states' parabolas cross 0.78 eV up, which is the classical barrier to capture without light. Any error in HSE06's gap passes into these energies. Stiff modes rule the phonons' mean energy, so the Huang–Rhys factor is a lower bound. In our tests in GaN, this method's emission peaks were 0.15 to 0.9 eV too low.", "No run was made at a negative charge, since the search stops where PBEsol shows no level of the defect's own for more electrons, so such a state isn't ruled out.", "With the Fermi level less than 2.38 eV above the valence-band top its energy is below zero, so it would form until it had pushed the Fermi level back.", "HSE06 often makes so wide a gap too narrow, by a few tenths of an eV or, in the widest, by over 2 eV, so levels may lie further from one edge or both than is given, and one just inside the true gap may be missed. The edges' error also passes into the formation energies of charged states, and of those with a shallow or localised carrier."]}, "run_times": {"this_property": ["Our DFT code, r²SCAN single point, 2 runs (12 atoms): 9 s (3×3×3 k-mesh) and 21 s (5×5×5 k-mesh) on 4 vCPUs (AMD EPYC).", "Our DFT code, r²SCAN single point with band energies (12 atoms, 3×3×3 k-mesh, bands at 77 k-points): 9 s on 16 vCPUs (AMD EPYC).", "Our DFT code, r²SCAN single point with band energies, 2 runs (12 atoms, 3×3×3 k-mesh): 11 s (bands at 17 k-points) and 13 s (bands at 18 k-points) on 4 vCPUs (AMD EPYC).", "Our DFT code, HSE06 single point with band energies, 2 runs (12 atoms, 3×3×3 k-mesh): 45 s (bands at 3 k-points) and 54 s (bands at 1 k-point) on 16 vCPUs (AMD EPYC).", "Our DFT code, r²SCAN single point with band energies (12 atoms, 4×4×4 k-mesh, bands at 4 k-points): 11 s on 4 vCPUs (AMD EPYC).", "Our DFT code, r²SCAN DFPT Γ-point phonons, permittivity and Born charges with their ground state (12 atoms, 3×3×3 k-mesh, further k-points of its own for the field's response): 36 s on 16 vCPUs (AMD EPYC).", "pydefect, finite-size charge corrections, 10 runs: 2 to 3 s each on 4 vCPUs, summing to 21 s.", "Its runs, timed or not, include those on the perfect crystal, and any on an element, but not those behind its hull of competing phases."]}}